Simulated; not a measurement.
{"formula": "AgPtAuF6", "space_group": "P-31c", "property": "electronic permittivity and Born charges", "method": {"name": "HSE06 perturbation theory, with the ions held, on the structure from r²SCAN", "program": "dft", "known_error": "In our tests of HSE06 on 19 crystals without moments, the electronic permittivity was typically 2% from the measured one, and at worst 35% too low."}, "notes": ["The indices and the reflectance, at normal incidence, hold well below the gap and above the vibrations, and the polarisability is by Clausius and Mossotti's relation. A single permittivity is a mean over directions, and the single index and the reflectance follow from the mean electronic permittivity. The principal indices are listed lowest first, and the birefringence is their spread.", "Tensors have x along a and y in the plane of a and b, and a Born tensor is that of the atom at its site's listed position, with a row for each direction of the field.", "The values leave out spin–orbit coupling.", "The remaining notes are on the crystal's structure and ground state.", "r²SCAN puts Cu's and Ag's filled d levels too high, so such a compound's gap is typically 1 to 2 eV too narrow, and can close.", "With spin–orbit coupling a gap in r²SCAN is usually too narrow, so it needn't be nearer the real one than the gap without."], "caution": "Some of these results are doubtful; see the notes after them.", "values": {"electronic_permittivity": 3.42, "refractive_index": 1.85, "principal_refractive_indices": [1.768, 1.89, 1.89], "birefringence": 0.123, "reflectance_below_the_gap": 0.089, "electronic_polarisability_Å3_per_formula_unit": 14.1, "electronic_permittivity_tensor": [[3.57, 0, 0], [0, 3.57, 0], [0, 0, 3.12]], "born_charges_e": [{"site": "Ag", "mean": 1.42, "tensor": [[1.6, 0, 0], [0, 1.6, 0], [0, 0, 1.05]]}, {"site": "Pt", "mean": 3.21, "tensor": [[3.35, 0, 0], [0, 3.35, 0], [0, 0, 2.94]]}, {"site": "Au", "mean": 1.58, "tensor": [[1.71, 0.05, 0], [-0.05, 1.71, 0], [0, 0, 1.32]]}, {"site": "F", "mean": -1.04, "tensor": [[-0.9, -0.45, -0.19], [-0.48, -1.32, -0.62], [-0.21, -0.67, -0.88]]}]}, "structure": {"cell": {"a": 6.089, "c": 8.23}, "sites": [["Ag", "2c", "1/3", "2/3", 0.25], ["Pt", "2d", "2/3", "1/3", 0.25], ["Au", "2b", 0, 0, 0], ["F", "12i", 0.0604, 0.3932, 0.6245]], "relaxed_in": "r²SCAN", "starting_structure": "a calculated one from the Alexandria database"}, "ground_state": {"method": "r²SCAN", "program": "dft", "energy_above_hull_meV_per_atom": 93, "magnetic_order": "none"}, "notes_on_the_results": {"notes": ["Where the gap without exact exchange is narrow or closed, as it is here, HSE06's electronic permittivity can be far off.", "The structure's stability wasn't tested in HSE06. In r²SCAN a vibration at Γ is imaginary, at 27i cm⁻¹."]}, "run_times": {"this_property": ["HSE06 single point (18 atoms, 48 k-points): 39 s on 16 vCPUs (Intel Xeon).", "HSE06 DFPT permittivity and Born charges with their ground state (18 atoms, 48 k-points, further k-points of its own for the field's response): 99 s on 32 vCPUs (Intel Xeon).", "Together these used 63 vCPU-minutes."]}}